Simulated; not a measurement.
{"formula": "Cr2Rh3Zn", "space_group": "Pmmm", "property": "electric field gradients and quadrupole couplings", "method": {"name": "r²SCAN", "program": "dft", "known_error": "In our tests on 74 crystals, none a known magnet or with a U, 83 quadrupole couplings lay typically 10% from the measured ones, but small ones can be far off, and in four salts with nearly degenerate d orbitals Fe's Mössbauer splittings were mostly 1.6 to 3 times too large."}, "notes": ["The gradients are for atoms at rest. Vzz is the tensor's principal value of largest size. A coupling is the size of eQVzz/h, for the isotope's tabulated quadrupole moment Q (Stone, IAEA, INDC(NDS)-0833, 2021). A site's number counts its element's sites in the structure's order.", "The gradients are those of the magnetic state, whose order, uneven filling of the orbitals or slight distortion can give a site a gradient or an asymmetry that the structure's symmetry forbids. Where it makes a site's atoms differ, the largest is given. An NQR line leaves out the hyperfine field of that order, which would split it.", "The remaining notes are on the crystal's structure and ground state.", "r²SCAN puts the magnetic metals Cr, Fe and Co too low in energy beside many of their compounds, so one that has been made can seem unstable, most of all where that element is among its competing phases.", "r²SCAN can give a metal moments that are too large, or that the real one lacks, and can choose the wrong order.", "r²SCAN's large moments on Cr made several metals' volumes over 5% too large in our tests."], "caution": "Some of these results are doubtful; see the notes after them.", "structure": {"cell": {"a": 2.786, "b": 3.487, "c": 8.348}, "sites": [["Cr", "2q", 0, 0, 0.1675], ["Rh", "1f", 0.5, 0.5, 0], ["Rh", "2t", 0.5, 0.5, 0.3317], ["Zn", "1c", 0, 0, 0.5]], "relaxed_in": "r²SCAN", "starting_structure": "a calculated one from the Alexandria database"}, "values": {"sites": {"Cr": {"Vzz_1e21_V_per_m2": -1.12, "asymmetry": 0.04, "isotope": "53Cr", "quadrupole_coupling_size_MHz": 4.07, "highest_NQR_line_MHz": 2.04}, "Rh1": {"Vzz_1e21_V_per_m2": -3.1, "asymmetry": 0.88}, "Rh2": {"Vzz_1e21_V_per_m2": 6.41, "asymmetry": 0.14}, "Zn": {"Vzz_1e21_V_per_m2": -1.09, "asymmetry": 0.81, "Vzz_axis": "along b", "isotope": "67Zn", "quadrupole_coupling_size_MHz": 3.22, "highest_NQR_line_MHz": 0.879}}}, "ground_state": {"method": "r²SCAN", "program": "dft", "energy_above_hull_meV_per_atom": 37, "magnetic_order": "antiferromagnetic"}, "notes_on_the_results": {"notes": ["At Cr, Rh1 and Rh2, a coarser mesh of k-points may change the gradient by up to a quarter, or by 0.04 × 10²¹ V/m² where it is small.", "Where the asymmetry is near 1, Vzz's sign and axis say little.", "The remaining notes are on the crystal's structure and ground state.", "The crystal's relaxation began in space group P4/mmm with 6 atoms in the primitive cell, and didn't keep that symmetry."]}, "run_times": {"this_property": ["r²SCAN single point with electric field gradients, 2 runs (12 atoms, spin-polarised): 39 s (560 k-points) and 74 s (1,080 k-points) on 16 vCPUs (AMD EPYC)."]}}